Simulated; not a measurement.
{"formula": "Pd15P2", "space_group": "R-3", "property": "Bader charges", "method": {"name": "r²SCAN, with Bader's analysis of the density", "program": "our DFT code", "known_error": "In our tests on over 100 crystals, our DFT code's and VASP's mean charges of an element differed by 0.01 e in the median, and by about 0.3 e at most, in perchlorates, where our DFT code's match a calculation with all the electrons."}, "notes": ["Sites are numbered by element in the order of the structure's list, and are given only where an element's atoms differ by 0.05 e or more.", "A Bader charge is not an oxidation state: in a salt it's usually smaller, and in an alloy it also counts how the atoms share the space.", "Our own script averages the atoms' charges, and gives any maximum of the density on a bond between two like atoms of a non-metal or metalloid to those atoms.", "Electrons between the atoms, as in an electride, count as an atom's unless the density has a maximum there."], "values": {"mean_charges_e": {"Pd": -0.06, "P": 0.43}, "charges_of_unlike_sites_e": {"Pd1": -0.11, "Pd2": -0.1, "Pd3": -0.07, "Pd4": -0.02}, "mean_basin_volumes_Å3": {"Pd": 15.5, "P": 10.6}}, "structure": {"cell": {"a": 7.161, "c": 17.172}, "sites": [["Pd", "3a", 0, 0, 0], ["Pd", "6c", 0, 0, 0.4208], ["Pd", "18f", 0.0219, 0.2583, 0.7043], ["Pd", "18f", 0.0524, 0.7882, 0.1308], ["P", "6c", 0, 0, 0.2154]], "relaxed_in": "r²SCAN", "starting_structure": "a measured one from the Crystallography Open Database"}, "ground_state": {"method": "r²SCAN", "program": "our DFT code", "energy_above_hull_meV_per_atom": 3, "magnetic_order": "none"}, "run_times": {"this_property": ["Our DFT code, r²SCAN single point with Bader charges (17 atoms, 7×7×7 k-mesh): 16 s on 16 vCPUs (AMD EPYC)."]}}